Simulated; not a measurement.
{"formula": "InAlTe3", "space_group": "Cc", "property": "second-order optical susceptibility", "method": {"name": "r²SCAN perturbation theory to third order, for the electrons at low frequency with the ions held, on the structure from r²SCAN+rVV10", "program": "The DFT code, with our own scripts for the figures over directions", "known_error": "In our tests on CdTe, ZnGeP₂, GaAs and ZnO, whose gaps in r²SCAN are under 1.5 eV, the largest entries were 1.2, 1.2, 1.35 and 3.2 times those measured with infrared light (ZnO's by Zu et al., arXiv:2304.14532), and a smaller entry was far rougher."}, "notes": ["The response has local fields but no excitons, and keeps r²SCAN's own gap, which is about 1.2 eV on its k-mesh, though a mesh can miss the band edges.", "d is half of χ⁽²⁾, in Voigt's notation with x along a, y along b and z normal to both. Symmetry, and Kleinman's at low frequency, gives the entries that aren't listed, and all change sign in the inverted crystal.", "A powder's d is Kurtz and Perry's root mean square over orientations, which ignores phase matching. The largest d is a size, without its sign.", "The values leave out spin–orbit coupling.", "The remaining notes are on the crystal's structure and ground state.", "The gap in r²SCAN+rVV10 is typically 20 to 30% too narrow, by our tests.", "With spin–orbit coupling a gap in r²SCAN+rVV10 is usually too narrow, so it needn't be nearer the real one than the gap without."], "values": {"powder_d_pm_per_V": 96.0, "largest_d_with_pump_and_harmonic_polarised_alike_pm_per_V": 202, "light_polarised_for_that_d": "at θ = 1° from z and φ = 0° from x", "d_pm_per_V": {"d33": -202, "d11": 82.5, "d12": -60.3, "d32": 47.5, "d31": 40.4, "d13": -2.61}, "refractive_indices_for_light_polarised": {"at θ = 71° from z and φ = 0° from x": 2.807, "along b": 2.85, "at θ = 19° from z and φ = 180° from x": 2.951}, "miller_ratio_pm_per_V": 0.253}, "structure": {"cell": {"a": 7.405, "b": 13.027, "c": 7.349, "beta": 106.73}, "sites": [["In", "4a", 0, 0.2481, 0], ["Al", "4a", 0.0296, 0.4167, 0.5079], ["Te", "4a", 0.3629, 0.0712, 0.6335], ["Te", "4a", 0.3873, 0.4259, 0.6466], ["Te", "4a", 0.4001, 0.2603, 0.0996]], "relaxed_in": "r²SCAN+rVV10", "starting_structure": "a calculated one, made by putting other elements into a structure from the Materials Project or the Crystallography Open Database and relaxing it with the learned potential PET-OMat"}, "ground_state": {"method": "r²SCAN+rVV10", "program": "dft", "energy_above_hull_meV_per_atom": 0, "magnetic_order": "none"}, "notes_on_the_results": {"notes": ["Miller's ratio is the powder's d over the cube of the mean linear susceptibility. The run bounds its own numerical error at 0.02 pm/V in an entry of d."]}, "run_times": {"this_property": ["r²SCAN DFPT Raman tensors and χ⁽²⁾ with their ground state (10 atoms, 3×3×3 k-mesh, 7×7×7 k-mesh for the density and further k-points of its own for the field's response): 16 min on 16 vCPUs (Intel Xeon)."]}}